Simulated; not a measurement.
{"formula": "Li2EuGeS4", "space_group": "I-42m", "property": "band gap", "method": {"name": "HSE06, without phonons or spin–orbit coupling", "program": "our DFT code", "known_error": "In our tests on three rock-salt chalcogenides of divalent europium, HSE06's gap was 1 to 1.5 eV narrower than the measured one, and we have no test on its other compounds."}, "notes": ["Whether the gap is direct is judged in the zone of the magnetic cell, which is twice as large as the crystal's primitive cell and folds its bands.", "With divalent europium this gap depends on the code: VASP's is usually about 0.3 eV narrower than our DFT code's.", "HSE06 with spin–orbit coupling isn't set up here for magnets.", "The remaining notes are on the crystal's structure and ground state.", "r²SCAN can make the volume of a compound of divalent Eu 5% too small.", "r²SCAN puts europium's filled 4f states too high, so the real gap may be much wider than r²SCAN's.", "r²SCAN can choose the wrong magnetic order, or give one to a crystal that really has none."], "caution": "The crystal's structure or ground state is in some doubt; see the notes after the results.", "values": {"band_gap_eV": 2.13, "gap_type": "indirect", "least_direct_gap_eV": 2.19, "band_gap_with_spin_orbit_eV": null}, "structure": {"cell": {"a": 6.539, "c": 7.691}, "sites": [["Li", "4d", 0, 0.5, 0.25], ["Eu", "2a", 0, 0, 0], ["Ge", "2b", 0, 0, 0.5], ["S", "8i", 0.1973, 0.1973, 0.336]], "relaxed_in": "r²SCAN", "starting_structure": "a measured one from the Crystallography Open Database"}, "measured": ["The measured optical gap is 2.54 eV, reported as an indirect gap, at an unstated temperature, taken here to be of the form with space group I-42m (Aitken et al., Chemistry of Materials, 2001).", "A measured optical gap includes the effect of vibrations, which usually narrow it, by as much as 1 eV in the widest gaps. The exciton's binding lowers it too, and only some calculations include that. It can lie above a calculated one where the gap is indirect or forbidden, or where it is read from a Tauc plot, which depends on the kind of transition that is assumed."], "ground_state": {"method": "r²SCAN", "program": "our DFT code", "energy_above_hull_meV_per_atom": 0, "band_gap_eV": 0.36, "magnetic_order": "antiferromagnetic", "kind_of_order_is_decided_in_this_method": false}, "notes_on_the_results": {"notes": ["The remaining notes are on the crystal's structure and ground state.", "The magnetic order is undecided, since the lowest states are too close to rank with confidence."]}, "run_times": {"this_property": ["Our DFT code, HSE06 single point (16 atoms, 32 k-points, spin-polarised): 16 s on 16 vCPUs (AMD EPYC)."]}}